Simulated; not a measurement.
{"formula": "RbNiIO6", "space_group": "P312", "property": "refractive index and optical absorption", "method": {"name": "r²SCAN by independent particles, moved to HSE06's gap, without excitons, local fields, phonons or spin–orbit coupling", "program": "dft"}, "notes": ["If p, d or f levels of I form a band edge, spin–orbit coupling mixes them, which can brighten a weak or forbidden transition, though not one that parity forbids.", "The onsets share the error of HSE06's gap. In our tests on eight compounds of Cr, Fe, Co or Ni without moments, HSE06's gap was always wider than the measured one, by 0.5 to 2.3 eV, about as much as it lay above plain r²SCAN's.", "Coordinates of k are in the reciprocal axes of the conventional cell.", "The remaining notes are on the crystal's structure and ground state.", "The gap in r²SCAN is typically 20 to 30% too narrow, by our tests."], "caution": "Some of these results are doubtful; see the notes after them.", "structure": {"cell": {"a": 4.959, "c": 6.449}, "sites": [["Rb", "1a", 0, 0, 0], ["Ni", "1d", "1/3", "2/3", 0.5], ["I", "1f", "2/3", "1/3", 0.5], ["O", "6l", 0.0029, 0.3776, 0.6634]], "relaxed_in": "r²SCAN", "starting_structure": "a calculated one from the Alexandria database"}, "values": {"refractive_index_at_long_wavelengths": 2.03, "electronic_permittivity": 4.14, "refractive_index_at_589_nm": 2.16, "refractive_index_at_589_nm_by_polarisation": {"across c": 2.26, "along c": 1.92}, "birefringence_at_long_wavelengths": 0.259, "birefringence_at_589_nm": 0.34, "abbe_number": 10, "onset_of_direct_absorption_at_1_per_μm_eV": 3.29, "onset_above_band_gap_eV": 0.02, "onset_of_direct_absorption_at_10_per_μm_eV": 3.49, "direct_absorption_at_589_nm_per_μm": 0, "efficiency_of_an_ideal_solar_cell_0.5_μm_thick_by_direct_absorption_percent": 2.3}, "ground_state": {"method": "r²SCAN", "program": "dft", "energy_above_hull_meV_per_atom": 3, "magnetic_order": "none"}, "notes_on_the_results": {"notes": ["The shift to HSE06's gap, of 1.51 eV, is probably set by d or f levels. It would then be false for the other transitions, and this spectrum far from the real one.", "Every transition is moved up by 1.51 eV, which makes the least direct gap 3.27 eV, as in HSE06. That is also its band gap.", "The transition across r²SCAN's least direct gap, at a point near k = (0.67, −0.33, 0.08), is weak: its Kane energy 2|p|²/m is 0.04 eV, as a mean over polarisations (0.00 across c and 0.11 along c). The first transition at that point whose mean Kane energy is 1 eV or more lies 2.72 eV higher.", "The polarisations' onsets lie close together: their spread, from where one reaches 1 per μm to where all do, is 0.06 eV.", "Up to 10 eV, the mean ε₂, smoothed by 0.1 eV, has 7 peaks, of which the lowest in energy and the most prominent are 6.0 at 3.8 eV, 5.4 at 4.5 eV, 3.5 at 5.5 eV and 4.4 at 6.8 eV.", "If this gap lies between the filled and the empty d levels of Ni, HSE06 may overstate it, since in pyrite it sets such levels over 1 eV farther apart than GW does (Zhang and Jiang, 2021, Front. Chem. 9, 747972). The onsets would then be too high, and the index too low."], "on_the_method": {"known_error": "In our test on pyrite, in which so large a shift was set by d levels, this method put the edge of absorption over 1 eV too high."}}, "run_times": {"this_property": ["HSE06 single point with band energies (9 atoms, 81 k-points, bands at 4 k-points): 25 s on 16 vCPUs (Intel Xeon).", "r²SCAN single point with independent-particle optics (9 atoms, 150 k-points, 75-point k-mesh for the optics, 75 bands, k·p interpolation between the k-points): 31 s on 4 vCPUs (Intel Xeon).", "r²SCAN single point with independent-particle optics (9 atoms, 150 k-points, 1 k-point for the optics, 19 empty bands): 19 s on 4 vCPUs (Intel Xeon).", "Together these used 10 vCPU-minutes."]}}